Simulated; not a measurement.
{"series": "Fluorite oxides with 4 Y on cation sites and 2 W on cation sites, in a cell of 32 formula units, stress-free", "what_changes": "the host", "about": "These values are gathered from the members' own records, and the series may have further members that aren't given here. A pair of members is compared in the methods that have both. The methods disagree on it if two put it in opposite orders, each by more than any stated margin, and it's otherwise too close to tell if one is within that margin. Signs are counted likewise. A percentage is null where the mean size is within the margin. Agreement between methods doesn't show that they're right.", "quantities": [{"quantity": "the monoclinic (P2₁/c) phase's energy over the polar phase's, in meV per formula unit", "methods_and_checks": ["DFT, from structures that the learned potential PET-MAD proposed. Each semilocal functional has its own relaxations, and any other method is a single point on those of r²SCAN+rVV10. The nearest checks against measurements follow, for r²SCAN+rVV10. The tetragonal phase's energy over the monoclinic's at 0 K, against the heats of that change in hot HfO2 and ZrO2: 28% too high on 2 values (mark 30%); the change is 98% off. This missed our marks. Whether the dopants with which one lab found a high remanent polarisation (Y, La, Sr, Ba, Nd, Sm and Er) favour polar over monoclinic HfO2, at 6.25%, more than those with a low one (Al, Ga, In, Mg, Co and Ni): 42 of 42 pairs go the right way. This met our marks. The order within either group wasn't tested. Which way HfO2's phases move with more Y, Sr, Ba, Mg or Ce, against experiment: 5 of 6 go the right way. This met our marks. The wrong one is Mg's."], "members": [{"member": "Hf0.5Zr0.5O2", "r²SCAN+rVV10": -29.7, "r²SCAN": -43.3, "PBEsol": -47.9, "LDA": -38.3, "HSE06": -52.3}, {"member": "HfO2", "r²SCAN+rVV10": -35.4, "r²SCAN": -49.6, "PBEsol": -52.7, "LDA": -43.8, "HSE06": -57.4}, {"member": "ZrO2", "r²SCAN+rVV10": -27.5, "r²SCAN": -40.3, "PBEsol": -46.2, "LDA": -36.1, "HSE06": -50.3}], "agreement": {"margin": 2.0, "all methods": {"on_each_member's_sign": {"agree": 3, "disagree": 0}, "on_each_pair's_order": {"agree": 2, "disagree": 0, "too_close_to_tell": 1}}, "r²SCAN against r²SCAN+rVV10": {"on_each_member's_sign": {"agree": 3, "disagree": 0}, "on_each_pair's_order": {"agree": 3, "disagree": 0}, "mean_difference": -13.5, "mean_absolute_difference_as_percent_of_the_mean_size": 43.8, "mean_absolute_difference_in_changes_between_members_as_percent_of_their_mean_size": 17.7}, "PBEsol against r²SCAN+rVV10": {"on_each_member's_sign": {"agree": 3, "disagree": 0}, "on_each_pair's_order": {"agree": 2, "disagree": 0, "too_close_to_tell": 1}, "mean_difference": -18.1, "mean_absolute_difference_as_percent_of_the_mean_size": 58.5, "mean_absolute_difference_in_changes_between_members_as_percent_of_their_mean_size": 17.7}, "LDA against r²SCAN+rVV10": {"on_each_member's_sign": {"agree": 3, "disagree": 0}, "on_each_pair's_order": {"agree": 3, "disagree": 0}, "mean_difference": -8.53, "mean_absolute_difference_as_percent_of_the_mean_size": 27.6, "mean_absolute_difference_in_changes_between_members_as_percent_of_their_mean_size": 2.5}, "HSE06 against r²SCAN+rVV10": {"on_each_member's_sign": {"agree": 3, "disagree": 0}, "on_each_pair's_order": {"agree": 2, "disagree": 0, "too_close_to_tell": 1}, "mean_difference": -22.5, "mean_absolute_difference_as_percent_of_the_mean_size": 72.8, "mean_absolute_difference_in_changes_between_members_as_percent_of_their_mean_size": 10.1}}}, {"quantity": "the tetragonal (P4₂/nmc) phase's energy over the polar phase's, in meV per formula unit", "methods_and_checks": ["DFT, from structures that the learned potential PET-MAD proposed. Each semilocal functional has its own relaxations, and any other method is a single point on those of r²SCAN+rVV10. The nearest checks against measurements follow, for r²SCAN+rVV10. The tetragonal phase's energy over the monoclinic's at 0 K, against the heats of that change in hot HfO2 and ZrO2: 28% too high on 2 values (mark 30%); the change is 98% off. This missed our marks. Whether the dopants with which one lab found a high remanent polarisation (Y, La, Sr, Ba, Nd, Sm and Er) favour polar over monoclinic HfO2, at 6.25%, more than those with a low one (Al, Ga, In, Mg, Co and Ni): 42 of 42 pairs go the right way. This met our marks. The order within either group wasn't tested. Which way HfO2's phases move with more Y, Sr, Ba, Mg or Ce, against experiment: 5 of 6 go the right way. This met our marks. The wrong one is Mg's."], "members": [{"member": "Hf0.5Zr0.5O2", "note": "Its own record lists a doubt. The cell that is listed as tetragonal is so only on average. It has distorted with the cell's own period, and only 50% of the Hf and Zr that could have eight bonds keep them. An undistorted tetragonal phase would lie higher.", "r²SCAN+rVV10": -10.3, "r²SCAN": -13.3, "PBEsol": -8.4, "LDA": -16.8, "HSE06": -14.9}, {"member": "HfO2", "note": "Its own record lists a doubt. The cell that is listed as tetragonal is so only on average. It has distorted with the cell's own period, and only 35% of the Hf and Zr that could have eight bonds keep them. An undistorted tetragonal phase would lie higher.", "r²SCAN+rVV10": -0.8, "r²SCAN": 0.5, "PBEsol": -1.4, "LDA": -5.5, "HSE06": -6.4}, {"member": "ZrO2", "note": "Its own record lists a doubt. The cell that is listed as tetragonal is so only on average. It has distorted with the cell's own period, and only 69% of the Hf and Zr that could have eight bonds keep them. An undistorted tetragonal phase would lie higher.", "r²SCAN+rVV10": -26.1, "r²SCAN": -23.6, "PBEsol": -22.9, "LDA": -34.6, "HSE06": -24.8}], "agreement": {"margin": 2.0, "all methods": {"on_each_member's_sign": {"agree": 2, "disagree": 0, "too_close_to_tell": 1}, "on_each_pair's_order": {"agree": 3, "disagree": 0}}, "r²SCAN against r²SCAN+rVV10": {"on_each_member's_sign": {"agree": 2, "disagree": 0, "too_close_to_tell": 1}, "on_each_pair's_order": {"agree": 3, "disagree": 0}, "mean_difference": 0.267, "mean_absolute_difference_as_percent_of_the_mean_size": 18.3, "mean_absolute_difference_in_changes_between_members_as_percent_of_their_mean_size": 21.7}, "PBEsol against r²SCAN+rVV10": {"on_each_member's_sign": {"agree": 2, "disagree": 0, "too_close_to_tell": 1}, "on_each_pair's_order": {"agree": 3, "disagree": 0}, "mean_difference": 1.5, "mean_absolute_difference_as_percent_of_the_mean_size": 15.3, "mean_absolute_difference_in_changes_between_members_as_percent_of_their_mean_size": 15.0}, "LDA against r²SCAN+rVV10": {"on_each_member's_sign": {"agree": 2, "disagree": 0, "too_close_to_tell": 1}, "on_each_pair's_order": {"agree": 3, "disagree": 0}, "mean_difference": -6.57, "mean_absolute_difference_as_percent_of_the_mean_size": 53.0, "mean_absolute_difference_in_changes_between_members_as_percent_of_their_mean_size": 15.0}, "HSE06 against r²SCAN+rVV10": {"on_each_member's_sign": {"agree": 2, "disagree": 0, "too_close_to_tell": 1}, "on_each_pair's_order": {"agree": 3, "disagree": 0}, "mean_difference": -2.97, "mean_absolute_difference_as_percent_of_the_mean_size": 30.9, "mean_absolute_difference_in_changes_between_members_as_percent_of_their_mean_size": 27.3}}}, {"quantity": "the polar phase's gap, in eV", "methods_and_checks": ["DFT, from structures that the learned potential PET-MAD proposed. Each semilocal functional has its own relaxations, and any other method is a single point on those of r²SCAN+rVV10. The gap counts a defect's level. The nearest checks against measurements follow. The HSE06 gap, against a film of Hf0.5Zr0.5O2: 6% too high on 1 value (mark 10%). This met our marks."], "members": [{"member": "Hf0.5Zr0.5O2", "r²SCAN+rVV10": 2.78, "r²SCAN": 2.82, "PBEsol": 2.41, "LDA": 2.37, "HSE06": 3.81}, {"member": "HfO2", "r²SCAN+rVV10": 2.72, "r²SCAN": 2.75, "PBEsol": 2.35, "LDA": 2.31, "HSE06": 3.75}, {"member": "ZrO2", "r²SCAN+rVV10": 2.82, "r²SCAN": 2.85, "PBEsol": 2.44, "LDA": 2.39, "HSE06": 3.84}], "agreement": {"margin": 0.03, "all methods": {"on_each_member's_sign": {"agree": 3, "disagree": 0}, "on_each_pair's_order": {"agree": 2, "disagree": 0, "too_close_to_tell": 1}}, "r²SCAN against r²SCAN+rVV10": {"on_each_member's_sign": {"agree": 3, "disagree": 0}, "on_each_pair's_order": {"agree": 2, "disagree": 0, "too_close_to_tell": 1}, "mean_difference": 0.0333, "mean_absolute_difference_as_percent_of_the_mean_size": 1.2, "mean_absolute_difference_in_changes_between_members_as_percent_of_their_mean_size": 10.0}, "PBEsol against r²SCAN+rVV10": {"on_each_member's_sign": {"agree": 3, "disagree": 0}, "on_each_pair's_order": {"agree": 2, "disagree": 0, "too_close_to_tell": 1}, "mean_difference": -0.373, "mean_absolute_difference_as_percent_of_the_mean_size": 13.5, "mean_absolute_difference_in_changes_between_members_as_percent_of_their_mean_size": 10.0}, "LDA against r²SCAN+rVV10": {"on_each_member's_sign": {"agree": 3, "disagree": 0}, "on_each_pair's_order": {"agree": 2, "disagree": 0, "too_close_to_tell": 1}, "mean_difference": -0.417, "mean_absolute_difference_as_percent_of_the_mean_size": 15.0, "mean_absolute_difference_in_changes_between_members_as_percent_of_their_mean_size": 20.0}, "HSE06 against r²SCAN+rVV10": {"on_each_member's_sign": {"agree": 3, "disagree": 0}, "on_each_pair's_order": {"agree": 2, "disagree": 0, "too_close_to_tell": 1}, "mean_difference": 1.03, "mean_absolute_difference_as_percent_of_the_mean_size": 37.0, "mean_absolute_difference_in_changes_between_members_as_percent_of_their_mean_size": 10.0}}}, {"quantity": "the barrier to uniform reversal by the tetragonal structure, in meV per formula unit", "methods_and_checks": ["DFT, from structures that the learned potential PET-MAD proposed. Each semilocal functional has its own relaxations, and any other method is a single point on those of r²SCAN+rVV10. A barrier is its top over the starting state, so it leaves out the larger climb from any lower structure on the way. Barriers have no measured values. The nearest checks against measurements follow, for r²SCAN+rVV10. The steepest slope of a uniform reversal's energy against its polarisation, on the route where it's least, against the coercive fields along c of (111) HfO2 films with Ce, Y or Zr: 7.7 times as large on 5 values (mark 50%). This missed our marks. Films switch by nuclei and moving walls."], "members": [{"member": "Hf0.5Zr0.5O2", "r²SCAN+rVV10": 28.0, "r²SCAN": 22.6, "PBEsol": 28.1, "LDA": 31.4, "HSE06": 20.1}, {"member": "HfO2", "note": "Its own record lists a doubt. The free path reaches the same state as the route by the tetragonal structure over a lower top whose rows are also in step, so that band's barrier may be only an upper bound. The rest of the free path needn't be uniform, though.", "r²SCAN": 32.3, "PBEsol": 36.3, "LDA": 42.0, "HSE06": 27.1}, {"member": "ZrO2", "note": "Its own record lists a doubt. In r²SCAN+rVV10 the band by the tetragonal structure passes through a structure 26 meV per formula unit below both polar states. The barrier that is given counts from the start, and the climb out of that structure is larger.", "r²SCAN+rVV10": 18.4, "r²SCAN": 13.7, "PBEsol": 20.2, "LDA": 23.1, "HSE06": 11.7}]}, {"quantity": "the barrier to uniform reversal across the cation planes, in meV per formula unit", "methods_and_checks": ["DFT, from structures that the learned potential PET-MAD proposed. Each semilocal functional has its own relaxations, and any other method is a single point on those of r²SCAN+rVV10. A barrier is its top over the starting state, so it leaves out the larger climb from any lower structure on the way. Barriers have no measured values. The nearest checks against measurements follow, for r²SCAN+rVV10. The steepest slope of a uniform reversal's energy against its polarisation, on the route where it's least, against the coercive fields along c of (111) HfO2 films with Ce, Y or Zr: 7.7 times as large on 5 values (mark 50%). This missed our marks. Films switch by nuclei and moving walls."], "members": [{"member": "Hf0.5Zr0.5O2", "r²SCAN+rVV10": 165.7, "r²SCAN": 178.5, "PBEsol": 162.5, "LDA": 156.2, "HSE06": 199.6}, {"member": "HfO2", "r²SCAN+rVV10": 174.8, "r²SCAN": 189.6, "PBEsol": 172.5, "LDA": 166.4, "HSE06": 205.3}, {"member": "ZrO2", "r²SCAN+rVV10": 152.9, "r²SCAN": 163.9, "PBEsol": 156.4, "LDA": 144.6, "HSE06": 188.1}], "agreement": {"margin": 2.0, "all methods": {"on_each_member's_sign": {"agree": 3, "disagree": 0}, "on_each_pair's_order": {"agree": 3, "disagree": 0}}, "r²SCAN against r²SCAN+rVV10": {"on_each_member's_sign": {"agree": 3, "disagree": 0}, "on_each_pair's_order": {"agree": 3, "disagree": 0}, "mean_difference": 12.9, "mean_absolute_difference_as_percent_of_the_mean_size": 7.8, "mean_absolute_difference_in_changes_between_members_as_percent_of_their_mean_size": 17.4}, "PBEsol against r²SCAN+rVV10": {"on_each_member's_sign": {"agree": 3, "disagree": 0}, "on_each_pair's_order": {"agree": 3, "disagree": 0}, "mean_difference": -0.667, "mean_absolute_difference_as_percent_of_the_mean_size": 1.8, "mean_absolute_difference_in_changes_between_members_as_percent_of_their_mean_size": 30.6}, "LDA against r²SCAN+rVV10": {"on_each_member's_sign": {"agree": 3, "disagree": 0}, "on_each_pair's_order": {"agree": 3, "disagree": 0}, "mean_difference": -8.73, "mean_absolute_difference_as_percent_of_the_mean_size": 5.3, "mean_absolute_difference_in_changes_between_members_as_percent_of_their_mean_size": 5.5}, "HSE06 against r²SCAN+rVV10": {"on_each_member's_sign": {"agree": 3, "disagree": 0}, "on_each_pair's_order": {"agree": 3, "disagree": 0}, "mean_difference": 33.2, "mean_absolute_difference_as_percent_of_the_mean_size": 20.2, "mean_absolute_difference_in_changes_between_members_as_percent_of_their_mean_size": 21.5}}}, {"quantity": "the barrier on the lowest free path found, in meV per formula unit", "methods_and_checks": ["DFT, from structures that the learned potential PET-MAD proposed. Each semilocal functional has its own relaxations, and any other method is a single point on those of r²SCAN+rVV10. A barrier is its top over the starting state, so it leaves out the larger climb from any lower structure on the way. On a free path the rows of atoms needn't reverse in step, so its barrier depends on the cell's size. The main method is r²SCAN+rVV10. The other methods have only the saddle that is highest in the main one. Barriers have no measured values. The nearest checks against measurements follow, for r²SCAN+rVV10. The steepest slope of a uniform reversal's energy against its polarisation, on the route where it's least, against the coercive fields along c of (111) HfO2 films with Ce, Y or Zr: 7.7 times as large on 5 values (mark 50%). This missed our marks. Films switch by nuclei and moving walls."], "members": [{"member": "Hf0.5Zr0.5O2", "note": "Its own record lists a doubt. On the free path HSE06 has only a point at the r²SCAN+rVV10 top, and is much lower there. Its own top may lie elsewhere on that path and be higher.", "r²SCAN+rVV10": 18.8, "r²SCAN": 13.3, "PBEsol": 19.3, "LDA": 25.0, "HSE06": 10.2}, {"member": "HfO2", "note": "Its rows are in step at its top. Its own record lists a doubt. On the free path HSE06 has only a point at the r²SCAN+rVV10 top, and is much lower there. Its own top may lie elsewhere on that path and be higher. The free path's top lies at 0.51 eV a cell in PET-MAD and 0.92 in r²SCAN+rVV10, where an atom has moved 0.07 Å from the path. So the search is a poor guide here, and it wasn't tested that this saddle still joins the two states.", "r²SCAN+rVV10": 28.8, "r²SCAN": 22.5, "PBEsol": 27.2, "LDA": 34.2, "HSE06": 16.6}, {"member": "ZrO2", "note": "Its own record lists a doubt. In PET-MAD the free path passes through a structure 20 meV per formula unit below both polar states. The barrier that is given counts from the start, and the climb out of that structure is larger. On the free path HSE06 has only a point at the r²SCAN+rVV10 top, and is much lower there. Its own top may lie elsewhere on that path and be higher.", "r²SCAN+rVV10": 12.7, "r²SCAN": 7.8, "PBEsol": 14.0, "LDA": 18.6, "HSE06": 5.0}], "agreement": {"margin": 2.0, "all methods": {"on_each_member's_sign": {"agree": 3, "disagree": 0}, "on_each_pair's_order": {"agree": 3, "disagree": 0}}, "r²SCAN against r²SCAN+rVV10": {"on_each_member's_sign": {"agree": 3, "disagree": 0}, "on_each_pair's_order": {"agree": 3, "disagree": 0}, "mean_difference": -5.57, "mean_absolute_difference_as_percent_of_the_mean_size": 27.7, "mean_absolute_difference_in_changes_between_members_as_percent_of_their_mean_size": 8.7}, "PBEsol against r²SCAN+rVV10": {"on_each_member's_sign": {"agree": 3, "disagree": 0}, "on_each_pair's_order": {"agree": 3, "disagree": 0}, "mean_difference": 0.0667, "mean_absolute_difference_as_percent_of_the_mean_size": 5.6, "mean_absolute_difference_in_changes_between_members_as_percent_of_their_mean_size": 18.0}, "LDA against r²SCAN+rVV10": {"on_each_member's_sign": {"agree": 3, "disagree": 0}, "on_each_pair's_order": {"agree": 3, "disagree": 0}, "mean_difference": 5.83, "mean_absolute_difference_as_percent_of_the_mean_size": 29.0, "mean_absolute_difference_in_changes_between_members_as_percent_of_their_mean_size": 5.0}, "HSE06 against r²SCAN+rVV10": {"on_each_member's_sign": {"agree": 3, "disagree": 0}, "on_each_pair's_order": {"agree": 3, "disagree": 0}, "mean_difference": -9.5, "mean_absolute_difference_as_percent_of_the_mean_size": 47.3, "mean_absolute_difference_in_changes_between_members_as_percent_of_their_mean_size": 28.0}}}, {"quantity": "the polarisation that reverses by the tetragonal structure, in μC/cm²", "methods_and_checks": ["DFT, from structures that the learned potential PET-MAD proposed. Each semilocal functional has its own relaxations, and any other method is a single point on those of r²SCAN+rVV10. The nearest checks against measurements follow, for r²SCAN+rVV10. The polarisation by the tetragonal route, against spontaneous ones inferred from Y-doped HfO2 films: 12% off on 3 values (mark 20%). This met our marks. That polarisation, against √3 times the remanent one of (111) HfO2 films with Ce, Y or Zr: 2.1 times as large on 5 values (mark 20%); the changes are 46% off; 2 of 2 go the right way. This missed our marks. A remanent value counts only the part of a film that is polar and switches."], "members": [{"member": "Hf0.5Zr0.5O2", "r²SCAN+rVV10": 49.3, "r²SCAN": 46.2, "PBEsol": 49.8, "LDA": 52.8}, {"member": "HfO2", "r²SCAN+rVV10": 49.7, "r²SCAN": 46.7, "PBEsol": 49.9, "LDA": 53.1}, {"member": "ZrO2", "r²SCAN+rVV10": 48.9, "r²SCAN": 42.9, "PBEsol": 49.7, "LDA": 52.7}], "agreement": {"margin": 0.3, "all methods": {"on_each_member's_sign": {"agree": 3, "disagree": 0}, "on_each_pair's_order": {"agree": 0, "disagree": 0, "too_close_to_tell": 3}}, "r²SCAN against r²SCAN+rVV10": {"on_each_member's_sign": {"agree": 3, "disagree": 0}, "on_each_pair's_order": {"agree": 3, "disagree": 0}, "mean_difference": -4.03, "mean_absolute_difference_as_percent_of_the_mean_size": 8.2, "mean_absolute_difference_in_changes_between_members_as_percent_of_their_mean_size": 375.0}, "PBEsol against r²SCAN+rVV10": {"on_each_member's_sign": {"agree": 3, "disagree": 0}, "on_each_pair's_order": {"agree": 0, "disagree": 0, "too_close_to_tell": 3}, "mean_difference": 0.5, "mean_absolute_difference_as_percent_of_the_mean_size": 1.0, "mean_absolute_difference_in_changes_between_members_as_percent_of_their_mean_size": 75.0}, "LDA against r²SCAN+rVV10": {"on_each_member's_sign": {"agree": 3, "disagree": 0}, "on_each_pair's_order": {"agree": 1, "disagree": 0, "too_close_to_tell": 2}, "mean_difference": 3.57, "mean_absolute_difference_as_percent_of_the_mean_size": 7.2, "mean_absolute_difference_in_changes_between_members_as_percent_of_their_mean_size": 50.0}}}, {"quantity": "the polarisation that reverses across the cation planes, in μC/cm²", "methods_and_checks": ["DFT, from structures that the learned potential PET-MAD proposed. Each semilocal functional has its own relaxations, and any other method is a single point on those of r²SCAN+rVV10. The nearest checks against measurements follow, for r²SCAN+rVV10. The polarisation by the tetragonal route, against spontaneous ones inferred from Y-doped HfO2 films: 12% off on 3 values (mark 20%). This met our marks. That polarisation, against √3 times the remanent one of (111) HfO2 films with Ce, Y or Zr: 2.1 times as large on 5 values (mark 20%); the changes are 46% off; 2 of 2 go the right way. This missed our marks. A remanent value counts only the part of a film that is polar and switches."], "members": [{"member": "Hf0.5Zr0.5O2", "r²SCAN+rVV10": 70.6, "r²SCAN": 74.0, "PBEsol": 70.4, "LDA": 69.5}, {"member": "HfO2", "r²SCAN+rVV10": 70.8, "r²SCAN": 72.9, "PBEsol": 70.6, "LDA": 69.7}, {"member": "ZrO2", "r²SCAN+rVV10": 69.9, "r²SCAN": 73.3, "PBEsol": 69.7, "LDA": 68.8}], "agreement": {"margin": 0.3, "all methods": {"on_each_member's_sign": {"agree": 3, "disagree": 0}, "on_each_pair's_order": {"agree": 1, "disagree": 1, "too_close_to_tell": 1}}, "r²SCAN against r²SCAN+rVV10": {"on_each_member's_sign": {"agree": 3, "disagree": 0}, "on_each_pair's_order": {"agree": 1, "disagree": 1, "too_close_to_tell": 1}, "mean_difference": 2.97, "mean_absolute_difference_as_percent_of_the_mean_size": 4.2, "mean_absolute_difference_in_changes_between_members_as_percent_of_their_mean_size": 144.4}, "PBEsol against r²SCAN+rVV10": {"on_each_member's_sign": {"agree": 3, "disagree": 0}, "on_each_pair's_order": {"agree": 2, "disagree": 0, "too_close_to_tell": 1}, "mean_difference": -0.2, "mean_absolute_difference_as_percent_of_the_mean_size": 0.3, "mean_absolute_difference_in_changes_between_members_as_percent_of_their_mean_size": 0.0}, "LDA against r²SCAN+rVV10": {"on_each_member's_sign": {"agree": 3, "disagree": 0}, "on_each_pair's_order": {"agree": 2, "disagree": 0, "too_close_to_tell": 1}, "mean_difference": -1.1, "mean_absolute_difference_as_percent_of_the_mean_size": 1.6, "mean_absolute_difference_in_changes_between_members_as_percent_of_their_mean_size": 0.0}}}]}